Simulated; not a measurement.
{"pair": "Fe–Hg", "atomic_numbers": [26, 80], "series": ["Short-range repulsion between Fe and another atom", "Short-range repulsion between Hg and another atom"], "about": "The energy of two neutral atoms as they're pushed together, over that of the separate atoms in the same method. It sets how an ion scatters and slows in plasma etching, sputtering and implantation. Each value is that of the lowest electronic state found with the nuclei at rest. A real collision can be too fast to stay in that state, and can eject electrons, and in a solid the neighbours change the last few eV.", "method": "All-electron calculations in PySCF, spin-unrestricted, with scalar relativity (spin-free X2C), Gaussian nuclei, density fitting and no spin–orbit coupling. The basis is Dyall's uncontracted all-electron triple-zeta one, to which we added even-tempered diffuse functions, and d and f functions in its gaps. It has no counterpoise correction. Of the functionals, r²SCAN is the main one, and only ωB97M-V has a term for dispersion.", "search": "At each distance r²SCAN searched the spins and the numbers of filled σ, π, δ and φ orbitals, in the like double-zeta basis, with real orbitals and the symmetry C2v. It moved one electron at a time, tried the neighbouring distances' configurations and orbitals, and tried opposite spins on the two atoms. The other methods ranked up to twelve of its configurations within 2 eV of its lowest, in that basis. Its own lowest few and each of theirs were then run in the triple-zeta basis, where each method gives its lowest. They all start from r²SCAN's orbitals, so they can miss a state that it puts higher or lacks, as where Hartree–Fock would part the two spins further, or slide into another of the same symmetry. No solution's stability was tested, so one may be a saddle point, and too high. For each free atom, up to eight within 2 eV were run in every method. A d-block atom was also run from every high-spin filling of its s and d orbitals, and of their hybrids. Under about 100 eV, Hartree–Fock then made a like search of its own for the pair, and gives the lower of its two results. MP2 and CCSD(T) weren't run on that search's states.", "correlated_methods": "CCSD(T) is unrestricted MP2 in the triple-zeta basis, plus the difference between CCSD(T) and MP2 in the double-zeta one, without its highest empty orbitals. For the pair it's the lowest over the configurations that are lowest in r²SCAN, ωB97M-V or MP2. A run with an amplitude over 0.6 has broken down, and isn't counted, for the pair or for an atom. CCSD(T) also needs the same Hartree–Fock determinant in both bases. So under 100 eV it isn't given where a jump in the difference between their MP2 correlation energies suggests otherwise, as at about 0.2% of points. MP2 and CCSD(T) correlate the outer 20 of the 106 electrons, and are given only at distances where a gap still lies between those and the rest. In MP2 tests of four heavy pairs that freeze shallow shells, that raised the repulsion by up to 4% at 20 to 110 eV, and by up to 16% at a few eV.", "formulas": "ZBL, Kr–C and Molière aren't calculations of this pair. They're the general screened Coulomb formulas that simulators of sputtering and implantation use, with the last two on Firsov's screening length, as in SDTrimSP's manual (Mutzke et al., report IPP 2019-02).", "numerical_checks": "A sample of 89 pairs was searched again, about twice as widely. Atoms with open d shells are the hardest to search, and there is one such atom in 39 of those pairs, and two in 14. Of the sample's 1845 distances, the second search was over 0.05 eV lower at 5 (at worst by 0.08 eV, for Mg–La at 2.2 Å, or 4% of its energy of 2.11 eV), and the first at 4 (at worst by 0.12 eV, for Br–Zr at 2 Å, or 7.1% of its energy of -1.67 eV). At 24 test geometries of 12 pairs, a much finer grid, exact integrals on the same density, and dropping fewer nearly dependent functions each moved r²SCAN's repulsion by at most 0.004 eV, and at most 0.7%.", "lab_check": "This sort of pair hasn't been checked against measurements, which we have only for pairs of noble gases. Pairs of noble gases missed our check against 26 curves of 14 pairs, which were fitted to the scattering of fast beams between 1954 and 1974, and mostly come from one review (Leonas, Sov. Phys. Usp. 15, 266 (1973)). At the middles of those curves, from 0.4 to 78 eV, r²SCAN's closest approach is off by a mean 5.4% (the mark was 5%, the signed mean is +3.7% and the worst 13%), CCSD(T)'s by 5.4% and the ZBL formula's by 9.7%. In its changes between pairs, of a mean 0.61 Å, r²SCAN is off by 21% (the mark was a third), with the right sign in 219 of the 222 over 0.1 Å.", "doubts": ["Some of these results are doubtful; see the notes after them."], "free_atoms_in_r²SCAN": {"Fe": {"spin": 4, "highest_filled_level_eV": -4.53}, "Hg": {"spin": 0, "highest_filled_level_eV": -7.01}}, "energies_eV": [{"distance_Å": 0.35, "r²SCAN": 7472.9, "LDA": 7454.1, "PBE0": 7468.1, "ωB97M-V": 7472.1, "Hartree–Fock": 7479.3, "MP2": 7475.4, "CCSD(T)": 7476.3, "ZBL": 8151.5, "Kr–C": 7428.1, "Molière": 8380.7}, {"distance_Å": 0.4, "r²SCAN": 5077.1, "LDA": 5062.4, "PBE0": 5073.7, "ωB97M-V": 5076.8, "Hartree–Fock": 5081.4, "ZBL": 5631.5, "Kr–C": 5091.4, "Molière": 6007.0}, {"distance_Å": 0.45, "r²SCAN": 3574.9, "LDA": 3562.5, "PBE0": 3572.3, "ωB97M-V": 3575.0, "Hartree–Fock": 3579.1, "ZBL": 4000.0, "Kr–C": 3583.2, "Molière": 4398.2}, {"distance_Å": 0.5, "r²SCAN": 2584.9, "LDA": 2574.3, "PBE0": 2583.1, "ωB97M-V": 2585.7, "Hartree–Fock": 2589.6, "ZBL": 2905.8, "Kr–C": 2577.5, "Molière": 3271.1}, {"distance_Å": 0.6, "r²SCAN": 1393.1, "LDA": 1384.9, "PBE0": 1392.0, "ωB97M-V": 1394.1, "Hartree–Fock": 1398.3, "ZBL": 1616.2, "Kr–C": 1405.3, "Molière": 1870.4}, {"distance_Å": 0.7, "r²SCAN": 769.9, "LDA": 763.9, "PBE0": 769.3, "ωB97M-V": 770.9, "Hartree–Fock": 774.2, "ZBL": 947.4, "Kr–C": 808.0, "Molière": 1102.9}, {"distance_Å": 0.8, "r²SCAN": 446.9, "LDA": 442.0, "PBE0": 446.7, "ωB97M-V": 447.9, "Hartree–Fock": 451.7, "MP2": 448.1, "CCSD(T)": 448.7, "ZBL": 577.6, "Kr–C": 482.8, "Molière": 664.5}, {"distance_Å": 0.9, "r²SCAN": 272.2, "LDA": 267.9, "PBE0": 272.2, "ωB97M-V": 273.2, "Hartree–Fock": 277.8, "MP2": 273.3, "CCSD(T)": 274.3, "ZBL": 363.1, "Kr–C": 296.6, "Molière": 406.8}, {"distance_Å": 1.0, "r²SCAN": 172.4, "LDA": 168.4, "PBE0": 172.7, "ωB97M-V": 173.5, "Hartree–Fock": 178.1, "MP2": 173.3, "CCSD(T)": 174.8, "ZBL": 234.3, "Kr–C": 186.1, "Molière": 252.2}, {"distance_Å": 1.1, "r²SCAN": 111.5, "LDA": 108.5, "PBE0": 112.1, "ωB97M-V": 112.8, "Hartree–Fock": 117.9, "MP2": 112.3, "CCSD(T)": 113.9, "ZBL": 154.5, "Kr–C": 118.6, "Molière": 157.9}, {"distance_Å": 1.2, "r²SCAN": 73.26, "LDA": 70.51, "PBE0": 73.99, "ωB97M-V": 74.67, "Hartree–Fock": 79.86, "MP2": 74.08, "CCSD(T)": 75.53, "ZBL": 104.0, "Kr–C": 76.44, "Molière": 99.73}, {"distance_Å": 1.3, "r²SCAN": 48.84, "LDA": 46.2, "PBE0": 49.63, "ωB97M-V": 50.25, "Hartree–Fock": 55.06, "MP2": 49.84, "CCSD(T)": 50.91, "ZBL": 71.29, "Kr–C": 49.74, "Molière": 63.42}, {"distance_Å": 1.4, "r²SCAN": 32.84, "LDA": 30.23, "PBE0": 33.72, "ωB97M-V": 34.21, "Hartree–Fock": 37.24, "MP2": 33.9, "CCSD(T)": 34.75, "ZBL": 49.68, "Kr–C": 32.61, "Molière": 40.56}, {"distance_Å": 1.5, "r²SCAN": 21.79, "LDA": 19.78, "PBE0": 22.64, "ωB97M-V": 23.05, "Hartree–Fock": 25.48, "MP2": 22.14, "CCSD(T)": 23.51, "ZBL": 35.15, "Kr–C": 21.51, "Molière": 26.08}, {"distance_Å": 1.6, "r²SCAN": 14.23, "LDA": 12.69, "PBE0": 15.02, "ωB97M-V": 15.41, "Hartree–Fock": 17.64, "MP2": 14.57, "CCSD(T)": 15.75, "ZBL": 25.21, "Kr–C": 14.26, "Molière": 16.84}, {"distance_Å": 1.8, "r²SCAN": 5.755, "LDA": 4.813, "PBE0": 6.449, "ωB97M-V": 6.865, "Hartree–Fock": 8.733, "MP2": 6.586, "CCSD(T)": 7.126, "ZBL": 13.44, "Kr–C": 6.346, "Molière": 7.104}, {"distance_Å": 2.0, "r²SCAN": 2.03, "LDA": 1.309, "PBE0": 2.625, "ωB97M-V": 2.977, "Hartree–Fock": 4.482, "MP2": 2.778, "CCSD(T)": 3.237, "ZBL": 7.451, "Kr–C": 2.861, "Molière": 3.034}, {"distance_Å": 2.2, "r²SCAN": 0.484, "LDA": -0.071, "PBE0": 0.996, "ωB97M-V": 1.268, "Hartree–Fock": 2.506, "MP2": 1.22, "CCSD(T)": 1.55, "ZBL": 4.258, "Kr–C": 1.303, "Molière": 1.309}, {"distance_Å": 2.4, "r²SCAN": -0.08, "LDA": -0.54, "PBE0": 0.358, "ωB97M-V": 0.538, "Hartree–Fock": 1.384, "MP2": 0.556, "ZBL": 2.489, "Kr–C": 0.599, "Molière": 0.569}, {"distance_Å": 2.6, "r²SCAN": -0.238, "LDA": -0.627, "PBE0": 0.09, "ωB97M-V": 0.213, "Hartree–Fock": 0.811, "MP2": 0.225, "CCSD(T)": 0.304, "ZBL": 1.481, "Kr–C": 0.277, "Molière": 0.249}], "closest_approach": {"about": "The turning point of a head-on collision with that energy in the centre-of-mass frame, by interpolating each method's energies.", "values": [{"energy_eV": 1, "distance_Å": {"r²SCAN": 2.11, "LDA": 2.031, "PBE0": 2.199, "ωB97M-V": 2.256, "Hartree–Fock": 2.519, "MP2": 2.251, "CCSD(T)": 2.313, "ZBL": 2.755, "Kr–C": 2.268, "Molière": 2.264}, "formulas'_errors_in_%_of_r²SCAN's_distance": {"ZBL": 30.6, "Kr–C": 7.5, "Molière": 7.3}, "of_the_methods_but_Hartree–Fock": {"spread_in_%_of_r²SCAN's_distance": 13.4, "against_ZBL": "all stop the atoms closer together"}}, {"energy_eV": 3, "distance_Å": {"r²SCAN": 1.929, "LDA": 1.882, "PBE0": 1.971, "ωB97M-V": 1.998, "Hartree–Fock": 2.137, "MP2": 1.982, "CCSD(T)": 2.02, "ZBL": 2.33, "Kr–C": 1.988, "Molière": 2.003}, "formulas'_errors_in_%_of_r²SCAN's_distance": {"ZBL": 20.8, "Kr–C": 3.0, "Molière": 3.8}, "of_the_methods_but_Hartree–Fock": {"spread_in_%_of_r²SCAN's_distance": 7.2, "against_ZBL": "all stop the atoms closer together"}}, {"energy_eV": 10, "distance_Å": {"r²SCAN": 1.68, "LDA": 1.652, "PBE0": 1.697, "ωB97M-V": 1.707, "Hartree–Fock": 1.761, "MP2": 1.695, "CCSD(T)": 1.714, "ZBL": 1.899, "Kr–C": 1.687, "Molière": 1.72}, "formulas'_errors_in_%_of_r²SCAN's_distance": {"ZBL": 13.0, "Kr–C": 0.4, "Molière": 2.4}, "of_the_methods_but_Hartree–Fock": {"spread_in_%_of_r²SCAN's_distance": 3.7, "against_ZBL": "all stop the atoms closer together"}}, {"energy_eV": 30, "distance_Å": {"r²SCAN": 1.422, "LDA": 1.402, "PBE0": 1.43, "ωB97M-V": 1.434, "Hartree–Fock": 1.457, "MP2": 1.429, "CCSD(T)": 1.438, "ZBL": 1.547, "Kr–C": 1.42, "Molière": 1.468}, "formulas'_errors_in_%_of_r²SCAN's_distance": {"ZBL": 8.8, "Kr–C": -0.2, "Molière": 3.2}, "of_the_methods_but_Hartree–Fock": {"spread_in_%_of_r²SCAN's_distance": 2.5, "against_ZBL": "all stop the atoms closer together"}}, {"energy_eV": 100, "distance_Å": {"r²SCAN": 1.126, "LDA": 1.119, "PBE0": 1.127, "ωB97M-V": 1.129, "Hartree–Fock": 1.142, "MP2": 1.127, "CCSD(T)": 1.131, "ZBL": 1.21, "Kr–C": 1.139, "Molière": 1.199}, "formulas'_errors_in_%_of_r²SCAN's_distance": {"ZBL": 7.5, "Kr–C": 1.1, "Molière": 6.6}, "of_the_methods_but_Hartree–Fock": {"spread_in_%_of_r²SCAN's_distance": 1.1, "against_ZBL": "all stop the atoms closer together"}}, {"energy_eV": 300, "distance_Å": {"r²SCAN": 0.88, "LDA": 0.877, "PBE0": 0.88, "ωB97M-V": 0.88, "Hartree–Fock": 0.884, "MP2": 0.881, "CCSD(T)": 0.881, "ZBL": 0.943, "Kr–C": 0.898, "Molière": 0.963}, "formulas'_errors_in_%_of_r²SCAN's_distance": {"ZBL": 7.2, "Kr–C": 2.0, "Molière": 9.5}, "of_the_methods_but_Hartree–Fock": {"spread_in_%_of_r²SCAN's_distance": 0.5, "against_ZBL": "all stop the atoms closer together"}}, {"energy_eV": 1000, "distance_Å": {"r²SCAN": 0.655, "LDA": 0.654, "PBE0": 0.655, "ωB97M-V": 0.655, "Hartree–Fock": 0.656, "ZBL": 0.69, "Kr–C": 0.661, "Molière": 0.719}, "formulas'_errors_in_%_of_r²SCAN's_distance": {"ZBL": 5.3, "Kr–C": 0.8, "Molière": 9.8}, "of_the_methods_but_Hartree–Fock": {"spread_in_%_of_r²SCAN's_distance": 0.2, "against_ZBL": "all stop the atoms closer together"}}, {"energy_eV": 3000, "distance_Å": {"r²SCAN": 0.4768, "LDA": 0.4762, "PBE0": 0.4767, "ωB97M-V": 0.4768, "Hartree–Fock": 0.477, "ZBL": 0.4949, "Kr–C": 0.4766, "Molière": 0.515}, "formulas'_errors_in_%_of_r²SCAN's_distance": {"ZBL": 3.8, "Kr–C": 0.0, "Molière": 8.0}, "of_the_methods_but_Hartree–Fock": {"spread_in_%_of_r²SCAN's_distance": 0.1, "against_ZBL": "all stop the atoms closer together"}}]}, "momentum_transfer_cross_section": {"about": "The classical scattering integral of 1 − cos θ over the impact area, at that energy in the centre-of-mass frame, by our own quadrature. A calculated curve counts only where it's positive, so the pair's attraction is left out. The nuclear stopping is the energy that the moving atom loses to one at rest, integrated over the impact area, and so is that area times half its loss in a head-on collision. It's for the elements' mean masses, and leaves out electronic stopping.", "values": [{"energy_eV": 100, "area_Å²": {"r²SCAN": 4.62, "LDA": 4.55, "PBE0": 4.64, "ωB97M-V": 4.65, "MP2": 4.64, "CCSD(T)": 4.67, "ZBL": 5.32, "Kr–C": 4.66, "Molière": 5.1}, "formulas'_errors_in_%_of_r²SCAN's_area": {"ZBL": 15.2, "Kr–C": 0.7, "Molière": 10.3}, "nuclear_stopping": {"Fe on Hg": {"energy_in_the_laboratory_eV": 128, "eV_Å²": {"r²SCAN": 201.0, "ZBL": 232.0}}, "Hg on Fe": {"energy_in_the_laboratory_eV": 459, "eV_Å²": {"r²SCAN": 723.0, "ZBL": 833.0}}}}, {"energy_eV": 300, "area_Å²": {"r²SCAN": 2.88, "LDA": 2.86, "PBE0": 2.88, "ωB97M-V": 2.88, "MP2": 2.88, "CCSD(T)": 2.89, "ZBL": 3.3, "Kr–C": 2.98, "Molière": 3.38}, "formulas'_errors_in_%_of_r²SCAN's_area": {"ZBL": 14.6, "Kr–C": 3.3, "Molière": 17.4}, "nuclear_stopping": {"Fe on Hg": {"energy_in_the_laboratory_eV": 384, "eV_Å²": {"r²SCAN": 376.0, "ZBL": 431.0}}, "Hg on Fe": {"energy_in_the_laboratory_eV": 1378, "eV_Å²": {"r²SCAN": 1350.0, "ZBL": 1550.0}}}}, {"energy_eV": 1000, "area_Å²": {"r²SCAN": 1.62, "LDA": 1.61, "PBE0": 1.62, "ωB97M-V": 1.62, "ZBL": 1.83, "Kr–C": 1.67, "Molière": 1.97}, "formulas'_errors_in_%_of_r²SCAN's_area": {"ZBL": 12.7, "Kr–C": 3.2, "Molière": 21.5}, "nuclear_stopping": {"Fe on Hg": {"energy_in_the_laboratory_eV": 1278, "eV_Å²": {"r²SCAN": 706.0, "ZBL": 795.0}}, "Hg on Fe": {"energy_in_the_laboratory_eV": 4592, "eV_Å²": {"r²SCAN": 2530.0, "ZBL": 2860.0}}}}, {"energy_eV": 3000, "area_Å²": {"r²SCAN": 0.901, "LDA": 0.899, "PBE0": 0.901, "ωB97M-V": 0.901, "ZBL": 0.979, "Kr–C": 0.905, "Molière": 1.07}, "formulas'_errors_in_%_of_r²SCAN's_area": {"ZBL": 8.6, "Kr–C": 0.4, "Molière": 18.8}, "nuclear_stopping": {"Fe on Hg": {"energy_in_the_laboratory_eV": 3835, "eV_Å²": {"r²SCAN": 1180.0, "ZBL": 1280.0}}, "Hg on Fe": {"energy_in_the_laboratory_eV": 13776, "eV_Å²": {"r²SCAN": 4230.0, "ZBL": 4590.0}}}}]}, "electronic_states": {"about": "In r²SCAN. The screening is the energy as a share of the bare nuclei's repulsion. The spin is the excess of electrons with one spin over those with the other, or 2S. Where S² is well over S(S + 1), the determinant mixes several spin states, and its spin needn't be the true ground state's. Other methods' spins are given where their lowest configuration's differs. A dipole is positive if the second atom's end is. The next configuration's energy is over the lowest's, and is given only where one that was run lies within 1 eV. It has to differ in its numbers of σ, π, δ or φ electrons, or of doubly filled orbitals.", "values": [{"distance_Å": 0.35, "screening": 0.0873, "electrons": "38 σ, 44 π, 20 δ, 4 φ", "spin": 0, "S²": 0.0, "highest_filled_level_eV": -4.39, "dipole_D": 2.28, "starts_tried": 4}, {"distance_Å": 0.4, "screening": 0.0678, "electrons": "38 σ, 44 π, 20 δ, 4 φ", "spin": 0, "S²": 0.0, "highest_filled_level_eV": -4.85, "dipole_D": 3.08, "starts_tried": 5}, {"distance_Å": 0.45, "screening": 0.0537, "electrons": "38 σ, 44 π, 20 δ, 4 φ", "spin": 0, "S²": 0.0, "highest_filled_level_eV": -5.0, "dipole_D": 2.95, "starts_tried": 7}, {"distance_Å": 0.5, "screening": 0.0432, "electrons": "38 σ, 44 π, 20 δ, 4 φ", "spin": 0, "S²": 0.34, "highest_filled_level_eV": -5.23, "dipole_D": 1.63, "next_configuration_eV": 0.85, "starts_tried": 8}, {"distance_Å": 0.6, "screening": 0.0279, "electrons": "38 σ, 44 π, 20 δ, 4 φ", "spin": 0, "S²": 0.0, "highest_filled_level_eV": -5.44, "dipole_D": -1.16, "spin_in_other_methods": {"Hartree–Fock": 2}, "next_configuration_eV": 0.52, "starts_tried": 8}, {"distance_Å": 0.7, "screening": 0.018, "electrons": "38 σ, 44 π, 20 δ, 4 φ", "spin": 0, "S²": 0.0, "highest_filled_level_eV": -4.9, "dipole_D": -0.43, "spin_in_other_methods": {"Hartree–Fock": 2}, "next_configuration_eV": 0.43, "starts_tried": 8}, {"distance_Å": 0.8, "screening": 0.0119, "electrons": "38 σ, 44 π, 20 δ, 4 φ", "spin": 0, "S²": 0.0, "highest_filled_level_eV": -4.81, "dipole_D": -0.09, "spin_in_other_methods": {"Hartree–Fock": 2}, "next_configuration_eV": 0.43, "starts_tried": 11}, {"distance_Å": 0.9, "screening": 0.00818, "electrons": "38 σ, 44 π, 20 δ, 4 φ", "spin": 0, "S²": 0.0, "highest_filled_level_eV": -4.73, "dipole_D": 0.3, "spin_in_other_methods": {"Hartree–Fock": 2}, "next_configuration_eV": 0.3, "starts_tried": 15}, {"distance_Å": 1.0, "screening": 0.00576, "electrons": "38 σ, 44 π, 20 δ, 4 φ", "spin": 0, "S²": 0.67, "highest_filled_level_eV": -4.6, "dipole_D": 0.2, "spin_in_other_methods": {"Hartree–Fock": 4, "MP2": 2}, "next_configuration_eV": 0.02, "starts_tried": 17}, {"distance_Å": 1.1, "screening": 0.00409, "electrons": "39 σ, 43 π, 20 δ, 4 φ", "spin": 4, "S²": 6.01, "highest_filled_level_eV": -4.84, "dipole_D": 1.33, "next_configuration_eV": 0.3, "starts_tried": 20}, {"distance_Å": 1.2, "screening": 0.00294, "electrons": "39 σ, 43 π, 20 δ, 4 φ", "spin": 4, "S²": 6.01, "highest_filled_level_eV": -4.49, "dipole_D": 0.58, "next_configuration_eV": 0.46, "starts_tried": 20}, {"distance_Å": 1.3, "screening": 0.00212, "electrons": "39 σ, 43 π, 20 δ, 4 φ", "spin": 4, "S²": 6.01, "highest_filled_level_eV": -3.95, "dipole_D": -0.05, "spin_in_other_methods": {"LDA": 2, "Hartree–Fock": 6}, "next_configuration_eV": 0.25, "starts_tried": 20}, {"distance_Å": 1.4, "screening": 0.00154, "electrons": "40 σ, 42 π, 20 δ, 4 φ", "spin": 2, "S²": 2.11, "highest_filled_level_eV": -3.61, "dipole_D": 1.2, "spin_in_other_methods": {"Hartree–Fock": 6}, "next_configuration_eV": 0.01, "starts_tried": 26}, {"distance_Å": 1.5, "screening": 0.00109, "electrons": "40 σ, 43 π, 19 δ, 4 φ", "spin": 2, "S²": 2.43, "highest_filled_level_eV": -3.61, "dipole_D": 0.07, "spin_in_other_methods": {"PBE0": 4, "Hartree–Fock": 6}, "next_configuration_eV": 0.06, "starts_tried": 32}, {"distance_Å": 1.6, "screening": 0.00076, "electrons": "40 σ, 43 π, 19 δ, 4 φ", "spin": 4, "S²": 6.14, "highest_filled_level_eV": -3.82, "dipole_D": 0.22, "spin_in_other_methods": {"LDA": 2, "Hartree–Fock": 6, "MP2": 2}, "next_configuration_eV": 0.04, "starts_tried": 32}, {"distance_Å": 1.8, "screening": 0.000346, "electrons": "40 σ, 43 π, 19 δ, 4 φ", "spin": 4, "S²": 6.08, "highest_filled_level_eV": -3.93, "dipole_D": 0.31, "spin_in_other_methods": {"Hartree–Fock": 6}, "next_configuration_eV": 0.14, "starts_tried": 22}, {"distance_Å": 2.0, "screening": 0.000136, "electrons": "40 σ, 43 π, 19 δ, 4 φ", "spin": 4, "S²": 6.07, "highest_filled_level_eV": -3.82, "dipole_D": 0.34, "spin_in_other_methods": {"Hartree–Fock": 6}, "next_configuration_eV": 0.03, "starts_tried": 21}, {"distance_Å": 2.2, "screening": 3.55e-05, "electrons": "40 σ, 43 π, 19 δ, 4 φ", "spin": 4, "S²": 6.06, "highest_filled_level_eV": -3.66, "dipole_D": 0.38, "next_configuration_eV": 0.04, "starts_tried": 20}, {"distance_Å": 2.4, "screening": -6.38e-06, "electrons": "40 σ, 43 π, 19 δ, 4 φ", "spin": 4, "S²": 6.05, "highest_filled_level_eV": -3.6, "dipole_D": 0.46, "next_configuration_eV": 0.06, "starts_tried": 32}, {"distance_Å": 2.6, "screening": -2.07e-05, "electrons": "41 σ, 42 π, 19 δ, 4 φ", "spin": 4, "S²": 6.02, "highest_filled_level_eV": -3.92, "dipole_D": 1.1, "next_configuration_eV": 0.01, "starts_tried": 30}]}, "convergence_with_the_basis": [{"distance_Å": 0.5, "r²SCAN_eV": {"double_zeta": 2632.0, "triple_zeta": 2584.9, "quadruple_zeta": 2580.9}, "triple_over_quadruple_in_%": 0.2}, {"distance_Å": 0.9, "r²SCAN_eV": {"double_zeta": 278.2, "triple_zeta": 272.2, "quadruple_zeta": 271.0}, "triple_over_quadruple_in_%": 0.5}, {"distance_Å": 1.4, "r²SCAN_eV": {"double_zeta": 33.5, "triple_zeta": 32.84, "quadruple_zeta": 32.73}, "triple_over_quadruple_in_%": 0.4}, {"distance_Å": 2.0, "r²SCAN_eV": {"double_zeta": 2.098, "triple_zeta": 2.03, "quadruple_zeta": 2.016}, "triple_over_quadruple_in_%": 0.7}], "against_VASP": {"about": "How close VASP's PAW files can come. These are other runs than those above: r²SCAN without spin and with Fermi smearing of 0.3 eV, for the pair and its atoms, so that both codes treat spin and occupations alike. The values are free energies. VASP had its PBE-made files, a cubic box of 11 Å and the stated cutoff. Its error is against PySCF with all electrons, and includes those of its frozen cores, its overlapping spheres, its cutoff and its box, and that of PySCF's basis. The box's reached 3.5% in tests with Cs, at 3 eV. VASP's error is given as a percentage only where the all-electron repulsion is over 3 eV. A null is a run that didn't converge or finish, as VASP's may not where its spheres overlap far.", "values": [{"distance_Å": 1.0, "all_electrons_eV": 169.2, "VASP_eV": {"Fe and Hg at 400 eV": 125.5, "Fe_pv and Hg at 400 eV": 180.4, "Fe_sv_GW and Hg_sv_GW at 900 eV": 207.4}, "error_in_%": {"Fe and Hg at 400 eV": -25.8, "Fe_pv and Hg at 400 eV": 6.6, "Fe_sv_GW and Hg_sv_GW at 900 eV": 22.6}}, {"distance_Å": 1.1, "all_electrons_eV": 109.0, "VASP_eV": {"Fe and Hg at 400 eV": 81.9, "Fe_pv and Hg at 400 eV": 113.2, "Fe_sv_GW and Hg_sv_GW at 900 eV": 126.9}, "error_in_%": {"Fe and Hg at 400 eV": -24.8, "Fe_pv and Hg at 400 eV": 3.9, "Fe_sv_GW and Hg_sv_GW at 900 eV": 16.4}}, {"distance_Å": 1.2, "all_electrons_eV": 70.94, "VASP_eV": {"Fe and Hg at 400 eV": 54.39, "Fe_pv and Hg at 400 eV": 71.54, "Fe_sv_GW and Hg_sv_GW at 900 eV": 78.69}, "error_in_%": {"Fe and Hg at 400 eV": -23.3, "Fe_pv and Hg at 400 eV": 0.8, "Fe_sv_GW and Hg_sv_GW at 900 eV": 10.9}}, {"distance_Å": 1.3, "all_electrons_eV": 46.18, "VASP_eV": {"Fe and Hg at 400 eV": 36.85, "Fe_pv and Hg at 400 eV": 45.87, "Fe_sv_GW and Hg_sv_GW at 900 eV": 49.15}, "error_in_%": {"Fe and Hg at 400 eV": -20.2, "Fe_pv and Hg at 400 eV": -0.7, "Fe_sv_GW and Hg_sv_GW at 900 eV": 6.4}}, {"distance_Å": 1.4, "all_electrons_eV": 29.99, "VASP_eV": {"Fe and Hg at 400 eV": 25.27, "Fe_pv and Hg at 400 eV": 29.87, "Fe_sv_GW and Hg_sv_GW at 900 eV": 30.95}, "error_in_%": {"Fe and Hg at 400 eV": -15.7, "Fe_pv and Hg at 400 eV": -0.4, "Fe_sv_GW and Hg_sv_GW at 900 eV": 3.2}}, {"distance_Å": 1.5, "all_electrons_eV": 19.29, "VASP_eV": {"Fe and Hg at 400 eV": 17.26, "Fe_pv and Hg at 400 eV": 19.58, "Fe_sv_GW and Hg_sv_GW at 900 eV": 19.59}, "error_in_%": {"Fe and Hg at 400 eV": -10.5, "Fe_pv and Hg at 400 eV": 1.5, "Fe_sv_GW and Hg_sv_GW at 900 eV": 1.5}}, {"distance_Å": 1.6, "all_electrons_eV": 12.19, "VASP_eV": {"Fe and Hg at 400 eV": 11.56, "Fe_pv and Hg at 400 eV": 12.71, "Fe_sv_GW and Hg_sv_GW at 900 eV": 12.33}, "error_in_%": {"Fe and Hg at 400 eV": -5.2, "Fe_pv and Hg at 400 eV": 4.2, "Fe_sv_GW and Hg_sv_GW at 900 eV": 1.1}}, {"distance_Å": 1.8, "all_electrons_eV": 4.392, "VASP_eV": {"Fe and Hg at 400 eV": 4.569, "Fe_pv and Hg at 400 eV": 4.823, "Fe_sv_GW and Hg_sv_GW at 900 eV": 4.45}, "error_in_%": {"Fe and Hg at 400 eV": 4.0, "Fe_pv and Hg at 400 eV": 9.8, "Fe_sv_GW and Hg_sv_GW at 900 eV": 1.3}}, {"distance_Å": 2.0, "all_electrons_eV": 1.089, "VASP_eV": {"Fe and Hg at 400 eV": 1.258, "Fe_pv and Hg at 400 eV": 1.296, "Fe_sv_GW and Hg_sv_GW at 900 eV": 1.12}}, {"distance_Å": 2.2, "all_electrons_eV": -0.204, "VASP_eV": {"Fe and Hg at 400 eV": -0.11, "Fe_pv and Hg at 400 eV": -0.104, "Fe_sv_GW and Hg_sv_GW at 900 eV": -0.178}}]}, "notes_on_the_results": {"doubts": ["At 1.1, 1.4, 1.6, 2, 2.2 Å a coupled-cluster amplitude is over 0.25, so one determinant describes the pair poorly, and MP2 and CCSD(T) are less sure there."]}, "run_times": ["a free atom's levels in PySCF, in r²SCAN and then Hartree–Fock, to choose its frozen core, 2 runs (1 atoms): 8 to 9 s each on 16 vCPUs (AMD EPYC).", "all-electron runs of a free atom in PySCF: a search of its configurations in r²SCAN, and then LDA, PBE0, ωB97M-V, Hartree–Fock, MP2 and CCSD(T), 2 runs (1 atoms): 48 to 88 s each on 16 vCPUs (AMD EPYC, Intel Xeon).", "all-electron runs of the pair at each distance in PySCF: a search of its configurations in r²SCAN, and then LDA, PBE0, ωB97M-V, Hartree–Fock, MP2 and CCSD(T) (2 atoms): 11,388 s on 32 vCPUs (AMD EPYC).", "a search of the pair's configurations, in all-electron Hartree–Fock in PySCF (2 atoms): 7,314 s on 32 vCPUs (Intel Xeon).", "all-electron runs of a free atom in PySCF, from each high-spin filling of its s and d orbitals: r²SCAN, LDA, PBE0, ωB97M-V, Hartree–Fock, MP2 and CCSD(T) (1 atoms): 106 s on 16 vCPUs (AMD EPYC).", "all-electron r²SCAN single points without spin in PySCF, of the pair and its atoms (2 atoms): 289 s on 16 vCPUs (AMD EPYC)."]}